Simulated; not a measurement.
{"formula": "MnFe3", "space_group": "P6_3/mmc", "property": "orbital make-up of the electronic states", "method": {"name": "r²SCAN, with Löwdin's projections of the states", "program": "our DFT code", "known_error": "In our tests on 61 crystals, our DFT code and VASP agreed within 0.05 eV on a centre and 1 point on a share nine times in ten, but another choice of orbitals often changes a share by 10 to 60% of itself, and typically moves a centre by 0.1 eV, or by 0.3 for an early metal's d and 0.7 for a metal's p."}, "notes": ["Our DFT code projects the states on free atoms' orbitals, made orthogonal by Löwdin's method, and our own script averages over energy, so counts and shares are approximate.", "A shell's centre is the mean energy of the middle 80% of its filled states, over all its element's atoms, and its marks are the means around their 10% and 90% points. Its count includes its share of the bonds, so a formally empty shell has one too.", "Energies are from the Fermi level, and states are counted down to −12 eV. A shell may have gaps between its marks, so its centre is a mean and needn't be a level. Weight in a distant band can pull a mark far out, and the centre too.", "Densities of states are of both spins, and are converged to about 5%, except beside narrow peaks and in dips. Those at the Fermi level are averaged over about 0.1 eV, so beside a steep edge they take in its tail.", "The rest of the states lies in shells that aren't named, such as most elements' outer s, or in no orbital, as between the atoms. Most metals' empty p shells aren't projected on, so their neighbours' counts and shares take in part of that weight.", "The remaining notes are on the crystal's structure and ground state.", "r²SCAN puts the magnetic metals Cr, Fe and Co too low in energy beside many of their compounds, so one that has been made can seem unstable, most of all where that element is among its competing phases.", "r²SCAN can give a metal moments that are too large, or that the real one lacks, and can choose the wrong order."], "caution": "The crystal's structure or ground state is in some doubt; see the notes after the results.", "values": {"filled_shells": {"Mn 3d": {"electrons_per_atom": 5.5, "centre_eV": -3.66, "lower_mark_eV": -4.9, "upper_mark_eV": -1.3}, "Fe 3d": {"electrons_per_atom": 6.8, "centre_eV": -2.49, "lower_mark_eV": -4.5, "upper_mark_eV": -0.7}}, "states_at_the_fermi_level_per_eV_per_atom": 0.71, "mean_states_per_eV_per_atom_in_ranges_from_the_fermi_level": {"−1.5 to 0 eV": 1.2, "−0.3 to 0 eV": 0.87, "0 to 0.3 eV": 0.55, "0 to 1.5 eV": 0.98}, "shares_at_the_fermi_level_percent": {"Fe 3d": 80, "Mn 3d": 8, "the rest": 12}, "states_at_the_fermi_level_per_eV_per_atom_of_its_element": {"Mn 3d": 0.22, "Fe 3d": 0.76}}, "structure": {"cell": {"a": 5.142, "c": 8.363}, "sites": [["Mn", "2a", 0, 0, 0], ["Mn", "2c", "1/3", "2/3", 0.25], ["Fe", "6g", 0.5, 0, 0], ["Fe", "6h", 0.8242, 0.6484, 0.25]], "relaxed_in": "r²SCAN", "starting_structure": "a calculated one from the Alexandria database"}, "ground_state": {"method": "r²SCAN", "program": "our DFT code", "energy_above_hull_meV_per_atom": 127, "magnetic_order": "ferrimagnetic"}, "notes_on_the_results": {"notes": ["Within 1.5 eV of the Fermi level the density of states, per eV and atom and averaged over about 0.1 eV, is highest (1.65) at +1.35 eV. Within 1.5 eV of the Fermi level it is lowest (0.49) at +0.40 eV.", "The remaining notes are on the crystal's structure and ground state.", "Another structure of this formula, one from the Materials Project in space group P4/mmm, lies 48 meV per atom below the crystal."]}, "run_times": {"this_property": ["Our DFT code, r²SCAN single point with density of states (16 atoms, 320 k-points, 1,800-point k-mesh for the density of states, spin-polarised): 54 s on 16 vCPUs (AMD EPYC)."]}}